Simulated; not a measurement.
{"formula": "Fr4RbBr4", "space_group": "I4/m", "property": "band gap", "method": {"name": "HSE06, without phonons or spin–orbit coupling", "program": "dft", "known_error": "In our tests HSE06 left no gap in two magnets that are measured to have one of about 1 eV or more."}, "notes": ["The calculation keeps the crystal's symmetry, so it could miss a gap that needs orbitals or charges to order, or atoms to pair.", "The remaining notes are on the crystal's structure and ground state.", "Nearly all the compounds of Fr from which the hull is built are copies of like elements' compounds, so a missing competing phase is likelier than usual.", "Without a U, r²SCAN+rVV10 can turn an insulating oxide or halide with moments into a metal."], "caution": "The crystal's structure or ground state is in some doubt; see the notes after the results.", "structure": {"cell": {"a": 11.413, "c": 7.387}, "sites": [["Fr", "8h", 0.2048, 0.4061, 0], ["Rb", "2a", 0, 0, 0], ["Br", "8h", 0.0941, 0.7126, 0]], "relaxed_in": "r²SCAN+rVV10", "starting_structure": "a guess, made by putting other elements into another crystal's structure, with its cell estimated from like compounds, by learned potentials and a fit to DFT's volumes"}, "values": {"band_gap_eV": 0.0}, "ground_state": {"method": "r²SCAN+rVV10", "program": "dft", "energy_above_hull_meV_per_atom": 71, "band_gap_eV": 0.0, "band_gap_with_spin_orbit_eV": 0.0, "magnetic_order": "ferromagnetic", "kind_of_order_is_decided_in_this_method": false}, "notes_on_the_results": {"notes": ["The valence and conduction bands overlap, by at least 0.39 eV.", "It isn't counted as a half-metal in HSE06: the majority spin has a gap of 0.89 eV, but the Fermi level lies at or beyond its lower edge.", "The remaining notes are on the crystal's structure and ground state.", "The magnetic order is undecided, since no order with opposed spins was tried. DFT often gives a metal weak moments that the real one lacks, so this one's may not be real."]}, "run_times": {"this_property": ["HSE06 single point with band energies (9 atoms, 3×3×3 k-mesh, bands at 4 k-points, spin-polarised): 36 s on 32 vCPUs (Intel Xeon)."]}}